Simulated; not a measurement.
{"what": "The least recoil energy that knocks O off a surface, as in sputtering and in the ion step of plasma atomic layer etching", "surface": "bare wurtzite ZnO(10-10)", "kick": "It's given to the O atom, 50° from the outward normal, towards one azimuth that was drawn at random from those with no atom straight ahead.", "series": "Other records change the material, its ending, the modifier, its coverage, the kicked atoms or the angle.", "method": "Born–Oppenheimer molecular dynamics in plane-wave PAW DFT, with r²SCAN in VASP, a cutoff of 400 eV and no dipole correction. It has Γ alone, Gaussian smearing of 0.08 eV, whose free energy it follows, and the PAW files O and Zn.", "search": "The kicked atoms are given one common velocity, and the rest start still, at 0 K. Velocity Verlet moves them on VASP's forces, with no thermostat and a time step that keeps each move under about 0.1 Å. As bonds stretch, the electrons are solved again from spin-polarised starts, and a lower state is taken. A trial near the threshold then goes back to about where that state became the lower. The energy that it still gains is added to the outward motion of the kicked atoms and their ligands. A trial ends once the leading atom has turned back, or has come clear, with whatever it carries, by 2.5 Å more than the covalent radii's sum and at least 4 Å, or by 0.8 Å less once it's over the whole slab and pulled by under 0.2 eV/Å. One that does neither in 1.6 ps or 700 steps, or that nears the slab's next image, counts as not leaving. One that is clear counts as leaving if it has energy to spare. That is its kinetic energy along the normal, less the binding that remains and the numerical drift of the total energy, of which a hot molecule, or one with atoms that weren't kicked, is charged only its rise's share. The binding comes from the slab and the fragment calculated apart, each neutral and as it stands. Kicks are tried until one that takes it off and one that doesn't lie within 6%. That assumes that a stronger kick never does less, which can fail where the atom runs into others or can take them with it. Where that seemed likely, a weaker kick was tried too.", "limits": "This is one site and one direction, and counts only the first flight. What leaves is taken to be neutral, and the electrons stay in their lowest state that was found. Their total spin is free to change, which a real flight may be too quick for, and would then cost more. There are no vibrations, which would spread the threshold, and no spin–orbit coupling, which would lower it for a heavy open-shell atom. It isn't the ion energy at which sputtering begins, since an ion passes on only part of its energy, and that has to be turned outwards.", "check_against_measurements": "Three thresholds in r²SCAN were checked against electron-beam damage. A threshold's largest part is the energy to free an atom, which was checked by 24 elements' cohesive energies, without zero-point or spin–orbit terms. In r²SCAN those are a mean of 0.36 eV (6%) off, and the differences between elements 0.51 eV (25%), of which 94% have the right sign. The three thresholds meet the marks that were set beforehand, and those differences miss theirs, of 20%. Neither check has a surface of this sort, so it's unchecked.", "slab": "Zn₆₄O₆₄, over 134 Å². The slab was cut from the bulk crystal, with 4 bilayers, of which the lowest 2 are held. Its back is bare and relaxed. Its lattice is r²SCAN+rVV10's, from our DFT code. Its free atoms were relaxed in r²SCAN in VASP, to a largest force of 0.03 eV/Å.", "threshold_in_r²SCAN": {"eV": 9.41, "between_eV": [9.157, 9.661], "found": "where the spare energy vanishes, by interpolation", "the_O_leaves_just_above_it_as": "O", "ratio_to_the_frozen_removal_energy": 1.51, "note": "After a kick of 9.157 eV, O comes clear, but too slowly along the normal to get away. It then still has 2.4 eV of sideways motion, and wasn't followed further, so it might bounce off, and a kick under this threshold remove it in the end."}, "the_kicked_atoms": {"about": "In r²SCAN, before the kick. Bonds are judged by distance, up to 1.25 times the covalent radii's sum, but none is counted between a compound's cations, and only one for an H on a non-metal. Bader's charges scatter by about 0.1 e between like atoms.", "kicked_mass_Da": 16.0, "depth_of_the_O_under_the_highest_atom_Å": 0.0, "bonds_to_the_rest_Å": {"O–Zn": [1.85, 1.91, 1.91]}, "Bader_charges_e": {"the_kicked_O": -1.22, "mean_of_the_atoms_that_hold_it": {"Zn": 1.25}}, "the_slab's_gap_on_these_k_points_eV": 1.25}, "frozen_removal_energy": {"about": "The energy to take the kicked atoms far away with every atom frozen, theirs and the slab's, as single points on the r²SCAN structure. The slab and the free atoms are each neutral, and each the lowest that a few starting spins led to. The other methods start from r²SCAN's electronic states, and only rVV10 has long-range dispersion. Nothing relaxes, so it's more than a desorption energy.", "eV": {"r²SCAN": 6.25, "r²SCAN+rVV10": 6.32, "PBEsol": 6.48, "RPBE": 5.47, "HSE06": 6.0}, "the_methods": "agree that it costs energy", "spread_eV": 1.01, "spread_%_of_r²SCAN's": 16.2, "moments_in_r²SCAN_μB": {"free O": 2, "the slab that is left": 0.0}}, "trials_in_r²SCAN": [{"kick_eV": 9.157, "outcome": "O comes clear, but would fall back", "after_fs": 89, "steps_calculated": 73, "highest_rise_Å": 3.01, "kinetic_energy_along_the_normal_eV": 0.15, "binding_that_remains_eV": 0.12, "spare_eV": -0.12, "gained_by_changes_of_spin_state_eV": 0.05, "drift_of_the_total_energy_%_of_the_kick": 1.6}, {"kick_eV": 9.661, "outcome": "O leaves", "after_fs": 79, "steps_calculated": 70, "highest_rise_Å": 3.12, "kinetic_energy_along_the_normal_eV": 0.36, "binding_that_remains_eV": 0.1, "spare_eV": 0.11, "gained_by_changes_of_spin_state_eV": 0.05, "drift_of_the_total_energy_%_of_the_kick": 1.6}, {"kick_eV": 10.76, "outcome": "O leaves", "after_fs": 65, "steps_calculated": 66, "highest_rise_Å": 3.19, "kinetic_energy_along_the_normal_eV": 0.88, "binding_that_remains_eV": 0.1, "spare_eV": 0.62, "gained_by_changes_of_spin_state_eV": 0.06, "drift_of_the_total_energy_%_of_the_kick": 1.5}, {"kick_eV": 14.08, "outcome": "O leaves", "after_fs": 48, "steps_calculated": 59, "highest_rise_Å": 3.2, "kinetic_energy_along_the_normal_eV": 2.45, "binding_that_remains_eV": 0.12, "spare_eV": 2.16, "gained_by_changes_of_spin_state_eV": 0.03, "drift_of_the_total_energy_%_of_the_kick": 1.2}], "the_slowest_flight_that_left": {"about": "In r²SCAN, after the kick of 9.661 eV. The rise, the kinetic energy and the pull are along the normal, for the centre of mass of the kicked atoms with any ligands that hung on them, less any that have broken away. Their moment is that within the PAW spheres, which hold only part of it.", "columns": ["fs", "rise_Å", "kinetic_energy_eV", "the_cell's_potential_energy_eV", "pull_back_eV_per_Å", "moment_μB"], "rows": [[7.75, 0.53, 3.82, 1.57, 0.57, 0.0], [15.37, 1.02, 2.89, 3.27, 3.12, 0.0], [25.42, 1.54, 1.75, 4.9, 1.5, 1.02], [36.67, 2.0, 1.12, 5.55, 1.23, 1.19], [52.91, 2.51, 0.6, 5.93, 0.72, 1.34], [74.55, 3.02, 0.38, 6.24, 0.2, 1.51]], "hardest_pull_eV_per_Å": 3.32, "at_a_rise_of_Å": 1.14, "as_O_comes_clear": {"angle_from_the_normal_deg": 70, "kinetic_energy_of_its_sideways_motion_eV": 2.71, "kinetic_energy_of_the_slab_eV": 0.49, "largest_move_of_an_atom_of_the_slab_Å": 0.27}}, "least_energy_of_a_particle_that_could_give_the_kick": {"about": "By the kinematics of one elastic head-on collision, from the r²SCAN threshold. They hold only for one direct hit from behind the atom, as by an electron that has crossed a thin foil, and aren't thresholds for a plasma's ions.", "an_ion_eV": {"He": 14.7, "Ne": 9.54, "Ar": 11.5, "Kr": 17.5, "Xe": 24.3}, "an_electron_keV": 64.6}, "tests_of_the_method": {"The frozen removal energy in r²SCAN on a shifted 2×2 mesh": {"eV": 6.51, "difference_eV": 0.26, "difference_%": 4.1}}, "structure": {"about": "In Å, with atoms counted from 0.", "cell": [[12.903, 0.0, 0.0], [0.0, 10.392, 0.0], [0.0, 0.0, 23.3]], "symbols": ["Zn", "Zn", "Zn", "Zn", "Zn", "Zn", "Zn", "Zn", "O", "O", "O", "O", "O", "O", "O", "O", "Zn", "Zn", "Zn", "Zn", "Zn", "Zn", "Zn", "Zn", "O", "O", "O", "O", "O", "O", "O", "O", "Zn", "Zn", "Zn", "Zn", "Zn", "Zn", "Zn", "Zn", "O", "O", "O", "O", "O", "O", "O", "O", "Zn", "Zn", "Zn", "Zn", "Zn", "Zn", "Zn", "Zn", "O", "O", "O", "O", "O", "O", "O", "O", "Zn", "Zn", "Zn", "Zn", "Zn", "Zn", "Zn", "Zn", "O", "O", "O", "O", "O", "O", "O", "O", "Zn", "Zn", "Zn", "Zn", "Zn", "Zn", "Zn", "Zn", "O", "O", "O", "O", "O", "O", "O", "O", "Zn", "Zn", "Zn", "Zn", "Zn", "Zn", "Zn", "Zn", "O", "O", "O", "O", "O", "O", "O", "O", "Zn", "Zn", "Zn", "Zn", "Zn", "Zn", "Zn", "Zn", "O", "O", "O", "O", "O", "O", "O", "O"], "positions": [[1.607, 5.359, 2.344], [1.607, 0.163, 2.344], [4.833, 5.359, 2.344], [4.833, 0.163, 2.344], [8.059, 5.359, 2.344], [8.059, 0.163, 2.344], [11.284, 5.359, 2.344], [11.284, 0.163, 2.344], [1.611, 1.972, 2.0], [1.611, 7.168, 2.0], [4.837, 1.972, 2.0], [4.837, 7.168, 2.0], [8.062, 1.972, 2.0], [8.062, 7.168, 2.0], [11.288, 1.972, 2.0], [11.288, 7.168, 2.0], [12.901, 2.578, 2.815], [12.901, 7.774, 2.815], [3.224, 2.578, 2.815], [3.224, 7.774, 2.815], [6.45, 2.578, 2.815], [6.45, 7.774, 2.815], [9.676, 2.578, 2.815], [9.676, 7.774, 2.815], [12.897, 4.541, 2.964], [12.897, 9.737, 2.964], [3.22, 4.541, 2.964], [3.22, 9.737, 2.964], [6.446, 4.541, 2.964], [6.446, 9.737, 2.964], [9.672, 4.541, 2.964], [9.672, 9.737, 2.964], [-0.001, 5.179, 4.878], [-0.001, 10.376, 4.878], [3.225, 5.179, 4.878], [3.225, 10.376, 4.878], [6.45, 5.179, 4.878], [6.45, 10.376, 4.878], [9.676, 5.179, 4.878], [9.676, 10.376, 4.878], [0.003, 1.941, 4.765], [0.003, 7.137, 4.765], [3.228, 1.941, 4.765], [3.228, 7.137, 4.765], [6.454, 1.941, 4.765], [6.454, 7.137, 4.765], [9.68, 1.941, 4.765], [9.68, 7.137, 4.765], [1.616, 2.556, 5.675], [1.616, 7.752, 5.675], [4.841, 2.556, 5.675], [4.841, 7.752, 5.675], [8.067, 2.556, 5.675], [8.067, 7.752, 5.675], [11.293, 2.556, 5.675], [11.293, 7.752, 5.675], [1.612, 4.53, 5.758], [1.612, 9.726, 5.758], [4.838, 4.53, 5.758], [4.838, 9.726, 5.758], [8.064, 4.53, 5.758], [8.064, 9.726, 5.758], [11.289, 4.53, 5.758], [11.289, 9.726, 5.758], [1.612, 5.161, 7.647], [1.612, 10.357, 7.647], [4.838, 5.161, 7.646], [4.838, 10.357, 7.647], [8.063, 5.161, 7.647], [8.063, 10.358, 7.647], [11.289, 5.161, 7.647], [11.289, 10.357, 7.647], [1.612, 1.941, 7.566], [1.612, 7.137, 7.566], [4.837, 1.94, 7.566], [4.838, 7.137, 7.566], [8.063, 1.941, 7.566], [8.063, 7.136, 7.566], [11.289, 1.941, 7.565], [11.289, 7.137, 7.566], [-0.001, 2.588, 8.458], [-0.001, 7.785, 8.458], [3.225, 2.588, 8.458], [3.225, 7.785, 8.458], [6.45, 2.588, 8.457], [6.451, 7.784, 8.458], [9.677, 2.589, 8.457], [9.676, 7.784, 8.458], [-0.001, 4.548, 8.571], [-0.001, 9.744, 8.571], [3.225, 4.547, 8.571], [3.225, 9.744, 8.571], [6.45, 4.548, 8.571], [6.451, 9.744, 8.571], [9.676, 4.548, 8.571], [9.676, 9.743, 8.571], [12.902, 5.169, 10.527], [-0.001, 10.365, 10.527], [3.225, 5.169, 10.527], [3.225, 10.365, 10.527], [6.452, 5.169, 10.527], [6.45, 10.365, 10.527], [9.676, 5.169, 10.527], [9.677, 10.365, 10.527], [-0.002, 1.943, 10.379], [12.902, 7.139, 10.379], [3.225, 1.943, 10.379], [3.224, 7.139, 10.379], [6.449, 1.943, 10.378], [6.451, 7.139, 10.379], [9.677, 1.943, 10.378], [9.675, 7.139, 10.379], [1.611, 2.751, 11.026], [1.612, 7.949, 11.026], [4.837, 2.754, 11.026], [4.838, 7.946, 11.026], [8.063, 2.749, 11.026], [8.063, 7.95, 11.025], [11.289, 2.753, 11.025], [11.289, 7.947, 11.026], [1.612, 4.568, 11.366], [1.612, 9.766, 11.366], [4.838, 4.57, 11.367], [4.838, 9.763, 11.366], [8.064, 4.566, 11.364], [8.063, 9.767, 11.367], [11.289, 4.57, 11.367], [11.29, 9.764, 11.366]], "held_atoms": [0, 1, 2, 3, 4, 5, 6, 7, 8, 9, 10, 11, 12, 13, 14, 15, 16, 17, 18, 19, 20, 21, 22, 23, 24, 25, 26, 27, 28, 29, 30, 31, 32, 33, 34, 35, 36, 37, 38, 39, 40, 41, 42, 43, 44, 45, 46, 47, 48, 49, 50, 51, 52, 53, 54, 55, 56, 57, 58, 59, 60, 61, 62, 63], "kicked_atoms": [120], "direction_of_the_kick": [-0.56, -0.522, 0.643], "moves_of_over_0.2_Å_by_the_end_of_the_trial_at_9.661_eV": {"Zn 96": [0.11, -0.15, 0.07], "Zn 112": [-0.14, 0.1, 0.21], "Zn 118": [0.08, -0.05, 0.18], "O 120": [-3.52, -3.31, 3.12]}}, "run_times": ["r²SCAN relaxation in VASP (128 atoms): 936 s on 32 vCPUs (AMD EPYC).", "single point in VASP (r²SCAN), 8 runs (127 to 128 atoms): 194 to 734 s each on 32 vCPUs (AMD EPYC, Intel Xeon).", "single points of a free atom or molecule in VASP, in several spin states (r²SCAN) (1 atoms): 37 s on 16 vCPUs (AMD EPYC).", "a leg of a r²SCAN trajectory in VASP, 18 runs (128 atoms): 1,280 to 6,691 s each on 32 vCPUs (AMD EPYC).", "single points in VASP (r²SCAN, r²SCAN+rVV10, PBEsol, RPBE), 2 runs (127 to 128 atoms): 228 to 1,244 s each on 32 vCPUs (AMD EPYC, Intel Xeon).", "single points of a free atom or molecule in VASP, in several spin states (r²SCAN, r²SCAN+rVV10, PBEsol, RPBE) (1 atoms): 45 s on 16 vCPUs (AMD EPYC).", "r²SCAN single point in VASP, with Bader's charges by critic2 (128 atoms): 149 s on 32 vCPUs (AMD EPYC).", "single points in VASP (r²SCAN, HSE06), 2 runs (127 to 128 atoms): 1,143 to 1,572 s each on 32 vCPUs (AMD EPYC, Intel Xeon).", "single points of a free atom or molecule in VASP, in several spin states (r²SCAN, HSE06) (1 atoms): 55 s on 16 vCPUs (AMD EPYC)."]}